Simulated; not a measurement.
{"formula": "Sr2ZnSnS5", "space_group": "Cmc2_1", "property": "spin–orbit splittings at the band edges", "method": {"name": "r²SCAN with spin–orbit coupling", "program": "dft", "known_error": "In our tests on 11 semiconductors with no atom heavier than tellurium, r²SCAN's split-off energies were typically 5% under the measured ones (in Carrier and Wei, arXiv:cond-mat/0403409), while its gaps are usually too narrow, and its spin splittings have had only one test against measurement (Sakano et al., arXiv:1205.3005)."}, "notes": ["The bands, and so the gap, were made self-consistent with spin–orbit coupling, with no atom moved."], "structure": {"cell": {"a": 3.918, "b": 17.262, "c": 12.41}, "sites": [["Sr", "4a", 0, 0.1022, 0], ["Sr", "4a", 0, 0.1266, 0.3679], ["Zn", "4a", 0, 0.4403, 0.2404], ["Sn", "4a", 0, 0.215, 0.6543], ["S", "4a", 0, 0.0655, 0.6369], ["S", "4a", 0, 0.278, 0.0125], ["S", "4a", 0, 0.3017, 0.2956], ["S", "4a", 0, 0.3582, 0.6772], ["S", "4a", 0, 0.4983, 0.9002]], "relaxed_in": "r²SCAN", "starting_structure": "a calculated one from the Alexandria database"}, "values": {"r²SCAN_gap_without_the_coupling_eV": 0.96, "r²SCAN_gap_with_the_coupling_eV": 0.96, "valence_top_at": "Γ", "conduction_bottom_at": "Γ", "valence_spin_splitting_meV": 0, "valence_spin_splitting_coefficient_α_eV_Å": "under 0.05", "conduction_spin_splitting_meV": 0, "conduction_spin_splitting_coefficient_α_eV_Å": "under 0.05"}, "ground_state": {"method": "r²SCAN", "program": "dft", "energy_above_hull_meV_per_atom": 44, "magnetic_order": "none"}, "notes_on_the_results": {"notes": ["Without the coupling, neither edge is a threefold level that lies clear of the other bands, so no split-off energy is given.", "Spins at the valence edge: the band's two branches lie within 1 meV of each other. Near Γ they have no splitting that is linear in k, or one with a coefficient under 0.05 eV Å. The fit gives about 0.010, which is too small to be resolved here.", "Spins at the conduction edge: the band's two branches lie within 1 meV of each other. Near Γ they have no splitting that is linear in k, or one with a coefficient under 0.05 eV Å. The fit gives about 0.011, which is too small to be resolved here.", "The remaining notes are on the crystal's structure and ground state.", "At its size, the gap in r²SCAN is typically 20 to 40% too narrow, by our tests, and can be under half the real one."]}, "run_times": {"this_property": ["r²SCAN+SOC single point with band energies (18 atoms, 40 k-points, with a search for the band edges over many further k-points): 1.7 min on 16 vCPUs (AMD EPYC)."]}}